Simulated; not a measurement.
{"formula": "Gd2SnS5", "space_group": "Pbam", "property": "electronic permittivity and Born charges", "method": {"name": "HSE06 perturbation theory, with the ions held, on the structure from r²SCAN, in its magnetic order", "program": "dft", "known_error": "In our tests of HSE06 on 15 magnetic insulators, beside four in which it gave no value or didn't finish, the electronic permittivity was typically 6% from the measured one, and no crystal's mean error was much over 10%, except in two compounds of Eu, whose values were 20 and 51% too high."}, "notes": ["The indices and the reflectance, at normal incidence, hold well below the gap and above the vibrations, and the polarisability is by Clausius and Mossotti's relation. A single permittivity is a mean over directions, and the single index and the reflectance follow from the mean electronic permittivity. The principal indices are listed lowest first, and the birefringence is their spread.", "Tensors have x along a and y in the plane of a and b, and a Born tensor is that of the atom at its site's listed position, with a row for each direction of the field. An element's sites are numbered in the structure's order.", "The structure's stability wasn't tested in HSE06.", "The values leave out spin–orbit coupling.", "The remaining notes are on the crystal's structure and ground state.", "r²SCAN can choose the wrong magnetic order, or give one to a crystal that really has none."], "caution": "Some of these results are doubtful; see the notes after them.", "values": {"electronic_permittivity": 8.21, "refractive_index": 2.87, "principal_refractive_indices": [2.807, 2.853, 2.934], "birefringence": 0.127, "reflectance_below_the_gap": 0.233, "electronic_polarisability_Å3_per_formula_unit": 28.6, "electronic_permittivity_tensor": [[7.88, 0, 0], [0, 8.61, 0], [0, 0, 8.14]], "born_charges_e": [{"site": "Gd", "mean": 4.06, "tensor": [[3.95, -0.01, 0], [-0.23, 4.28, 0], [0, 0, 3.96]]}, {"site": "Sn", "mean": 4.69, "tensor": [[3.89, -0.69, 0], [-0.24, 4.93, 0], [0, 0, 5.25]]}, {"site": "S1", "mean": -2.84, "tensor": [[-1.65, 0.06, 0], [0.25, -3.65, 0], [0, 0, -3.22]]}, {"site": "S2", "mean": -2.36, "tensor": [[-2.32, -0.32, 0], [-0.31, -2.32, 0], [0, 0, -2.45]]}, {"site": "S3", "mean": -2.62, "tensor": [[-2.75, 0.26, 0], [-0.12, -2.6, 0], [0, 0, -2.51]]}]}, "structure": {"cell": {"a": 7.794, "b": 11.368, "c": 3.836}, "sites": [["Gd", "4g", 0.0311, 0.327, 0], ["Sn", "2b", 0, 0, 0.5], ["S", "2d", 0, 0.5, 0.5], ["S", "4g", 0.1701, 0.0939, 0], ["S", "4h", 0.1737, 0.8058, 0.5]], "relaxed_in": "r²SCAN", "starting_structure": "a measured one from the Crystallography Open Database"}, "ground_state": {"method": "r²SCAN", "program": "dft", "energy_above_hull_meV_per_atom": 2, "magnetic_order": "antiferromagnetic"}, "notes_on_the_results": {"notes": ["Those differ slightly, which adds to the error of any difference between the runs, and can by itself fail a check.", "The field's first k-mesh was too coarse, so HSE06's response is from a finer one.", "Where the gap without exact exchange is narrow or closed, as it is here, HSE06's electronic permittivity can be far off.", "The remaining notes are on the crystal's structure and ground state.", "In r²SCAN, a gap as narrow as this crystal's is often half the real one, or less."]}, "run_times": {"this_property": ["HSE06 single point (16 atoms, 24 k-points, spin-polarised): 62 s on 16 vCPUs (AMD EPYC).", "HSE06 DFPT permittivity and Born charges with their ground state (16 atoms, 24 k-points, spin-polarised): 42 min on 32 vCPUs (AMD EPYC).", "PBEsol single point, 2 runs (16 atoms, spin-polarised): 16 s (24 k-points) and 37 s (120 k-points) on 4 vCPUs (AMD EPYC).", "PBEsol single point with band energies, 2 runs (16 atoms, 120 k-points, spin-polarised): 16 s (bands at 11 k-points) and 34 s (bands at 88 k-points) on 16 vCPUs (AMD EPYC).", "HSE06 DFPT permittivity and Born charges with their ground state (16 atoms, 135 k-points, further k-points of its own for the field's response, spin-polarised): 44 min on 32 vCPUs (AMD EPYC).", "Together these used 46 vCPU-hours."]}}